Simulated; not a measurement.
{"fragment": "Ti(NH)F", "formula": "TiHNF", "face": "TiN(100)", "about": "Part of a network of reactions for the thermal atomic layer deposition of TiN on itself. The slab was cut from the crystal at rev-vdW-DF2's lattice (a = 4.230 Å), and is 6.4 Å thick, with its lowest 50% of atoms held and N and Ti outermost. In rev-vdW-DF2 it had the lowest surface energy of 6 endings with the film's own formula, of 6 low-index faces that aren't polar, each in its smallest cell. In rev-vdW-DF2's tests of this slab with Cl, CO and an adatom, a finer k-mesh than the energies' moved an energy of adsorption by up to 0.03 eV (1.4%), a wider cell (where the site was the same) by 0.010 eV (0.5%), and more held layers by 0.12 eV (6.2%), where the percentages are of those energies' mean size. Its low work function can bring the program's warning of density in the vacuum, but 7.5 Å more vacuum moved the energies of NH₃, NH₂ and Br by under 0.001 eV (0.1% of their binding). Vibrations are taken on a rigid slab, so by the reduced mass the stretch of a bond to one of its N, other than H's, can be a quarter or more too low.", "method": "Plane-wave PAW DFT. rev-vdW-DF2 made the structures and vibrations, from starts that learned potentials proposed, and r²SCAN+rVV10, optB88-vdW and RPBE are single points on those structures. optB88-vdW is close kin to rev-vdW-DF2, so their agreement shows little, and RPBE has no dispersion, so it binds large fragments too weakly. A star marks what is adsorbed. Each fragment is alone in its cell on a clean face, where a film that grows is crowded and rough. Energies are electronic, with no zero-point energy unless they say so. The slab is Ti48N48, with its lowest 48 atoms held, in a cell of 1.07 nm² by 22.5 Å, with a dipole correction. Its k-mesh is 2×2 shifted for structures and 3×3 for energies, which are extrapolated from a Gaussian smearing of 0.2 eV. Each energy had a search for lower electronic states. rev-vdW-DF2's also tested for a magnet, and the other methods have spin only where it found one. Free molecules and solids were relaxed in rev-vdW-DF2 too, in cells and meshes of their own, and each method has one cutoff for them and the slab. Atoms count as bonded within 1.22 times the sum of their covalent radii plus 0.1 Å, and hollows of different stacking aren't told apart. Wavenumbers are with the slab held still, so by the reduced mass the stretch of a bond to one of its atoms is too low, by up to about half where that atom is much the lighter.", "search": "The learned potential PET-MAD relaxed 112 starts, which were made by docking it at random sites. It then tried 64 changes to the lowest. Another learned potential relaxed 144 more starts. DFT relaxed 3 of the proposed structures.", "known_errors": ["Against 9 binding energies of H, O and small molecules on Ru, Rh and Ir, derived from measurements, the mean absolute error was 0.33 eV (29% of the mean size) in rev-vdW-DF2, 0.49 (43%) in r²SCAN+rVV10, 0.33 (29%) in optB88-vdW and 0.29 (25%) in RPBE. In rev-vdW-DF2, all of them were too strong. RPBE's error is mostly that of NH₃ and two alkanes, which it binds too weakly or not at all. In rev-vdW-DF2, 7 differences between them of over 0.2 eV (0.61 on average) were 25% off, and 100% had the right sign. So rev-vdW-DF2 missed our pass mark (0.2 eV and 25%, with differences under 50% off and 85% right in sign). Trends between faces are barely tested. No measured case had a halogen, a precursor or a large ligand, or was on Mo or a compound.", "In all 26 whole reactions that were checked against tabulated enthalpies (of metal halides, carbonyls and RuO₄), all four methods put the way from the gaseous precursor to the film too far uphill, by a mean 1.6 to 1.9 eV a molecule (47% to 57% of the mean size). Their spread doesn't show this error, and how it's shared among the steps is unknown.", "A random 75 early fragments were searched again, about three times as hard and from another seed. In rev-vdW-DF2 that found a state over 0.1 eV lower (3% of a mean formation energy) in 6 of them, by at most 0.8 eV. The larger ones among them had had about 50 to 65 starts on PET-MAD, where later ones have 112."], "formation_energy_eV": {"reaction": "Ti(solid) + HF(g) + NH3(g) → Ti(NH)F* + 1.5 H2(g)", "rev-vdW-DF2": -2.36, "r²SCAN+rVV10": -2.64, "optB88-vdW": -2.65, "RPBE": -1.54, "range": "1.11 eV, 48% of their mean size (0.29 eV without RPBE)", "signs": "agree"}, "in_rev-vdW-DF2": {"bonded": "Ti to 1 N and 4 Ti; F to 1 Ti; N to 1 Ti", "bonds_to_the_slab_Å": {"Ti1–N(s)": [1.88], "Ti1–Ti(s)": [2.83, 2.92, 2.96, 2.96], "F2–Ti(s)": [2.2], "N3–Ti(s)": [2.07]}, "own_bonds_Å": {"Ti1–F2": 1.94, "Ti1–N3": 1.85, "N3–H4": 1.02}, "bader_charge_e": -0.39, "bader_charges_e": {"Ti1": 1.4, "F2": -0.77, "N3": -1.36, "H4": 0.35}, "work_function_eV": {"clean": 3.17, "with_it": 3.55}, "d_band_centre_of_the_bonded_atoms_when_clean_eV": 0.79, "largest_move_of_a_slab_atom_Å": 0.25, "wavenumbers_cm-1": "91 141 154 158 211 314 380 468 514 595 717 3435", "poses_and_their_eV_above_it_on_the_structures_mesh": [["Ti to 1 N and 4 Ti; F to 1 Ti; N to 1 Ti", 0.0], ["Ti to 1 N and 4 Ti; F to 1 Ti; N to 1 Ti", 0.36]], "structure_Å": "Ti1 0.00 0.00 1.86; F2 -1.88 -0.38 2.13; N3 1.79 0.35 2.12; H4 2.59 0.51 2.74; Ti(s) -2.16 -0.43 -0.05; Ti(s) -0.41 2.18 -0.10; Ti(s) 2.17 0.43 0.09; Ti(s) 0.45 -2.18 -0.10; N(s) 0.02 0.00 -0.02"}, "run_times": ["a search for a fragment's poses with the learned potential PET-MAD (100 atoms): 370 s on 16 vCPUs (Intel Xeon).", "relaxations with a learned potential, and not DFT (100 atoms): 20 s on one shared H100.", "rev-vdW-DF2 relaxation of a slab, 4 runs (96 to 100 atoms): 72 to 410 s each on 16 vCPUs (AMD EPYC, Intel Xeon).", "rev-vdW-DF2 single point on a slab, with a search for lower electronic states, 3 runs (96 to 100 atoms): 50 to 893 s each on 16 vCPUs (AMD EPYC, Intel Xeon).", "r²SCAN+rVV10 single point on a slab, with a search for lower electronic states, 2 runs (96 to 100 atoms): 131 to 232 s each on 16 vCPUs (AMD EPYC, Intel Xeon).", "optB88-vdW single point on a slab, with a search for lower electronic states, 2 runs (96 to 100 atoms): 46 to 105 s each on 16 vCPUs (AMD EPYC, Intel Xeon).", "RPBE single point on a slab, with a search for lower electronic states, 2 runs (96 to 100 atoms): 47 to 53 s each on 16 vCPUs (AMD EPYC, Intel Xeon).", "rev-vdW-DF2 force constants of an adsorbate by finite differences in the DFT code (100 atoms): 295 s on 16 vCPUs (AMD EPYC)."]}